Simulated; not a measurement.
{"formula": "Eu3Rh2B2N3", "space_group": "I4/mmm", "property": "Bader charges", "method": {"name": "r²SCAN, with Bader's analysis of the density", "program": "our DFT code", "known_error": "In our tests on over 100 crystals, our DFT code's and VASP's mean charges of an element differed by 0.01 e in the median, and by about 0.3 e at most, in perchlorates, where our DFT code's match a calculation with all the electrons."}, "notes": ["Sites are numbered by element in the order of the structure's list, and are given only where an element's atoms differ by 0.05 e or more.", "A Bader charge is not an oxidation state: in a salt it's usually smaller, and in an alloy it also counts how the atoms share the space.", "Our own script averages the atoms' charges, and gives any maximum of the density on a bond between two like atoms of a non-metal or metalloid to those atoms.", "Electrons between the atoms, as in an electride, count as an atom's unless the density has a maximum there.", "The remaining notes are on the crystal's structure and ground state.", "r²SCAN puts Eu's filled 4f levels too high, which narrows the gap of a compound of divalent Eu or closes it, and its volume can be 5% too small. It also binds trivalent Eu too weakly, by about 0.6 eV for each Eu atom beyond its usual error, in our test against measurement.", "r²SCAN can give a metal moments that are too large, or that the real one lacks, and can choose the wrong order."], "caution": "The crystal's structure or ground state is in some doubt; see the notes after the results.", "values": {"mean_charges_e": {"Eu": 1.62, "Rh": -0.43, "B": 0.89, "N": -1.93}, "charges_of_unlike_sites_e": {"N1": -1.77, "N2": -2.02}, "mean_basin_volumes_Å3": {"Eu": 16.9, "Rh": 16.1, "B": 5.3, "N": 15.8}}, "structure": {"cell": {"a": 3.72, "c": 20.344}, "sites": [["Eu", "2a", 0, 0, 0], ["Eu", "4e", 0, 0, 0.379], ["Rh", "4d", 0, 0.5, 0.25], ["B", "4e", 0, 0, 0.1913], ["N", "2b", 0, 0, 0.5], ["N", "4e", 0, 0, 0.1215]], "relaxed_in": "r²SCAN", "starting_structure": "a calculated one, made by putting other elements into a structure from the Materials Project or the Crystallography Open Database and relaxing it with the learned potential PET-OMat"}, "ground_state": {"method": "r²SCAN", "program": "our DFT code", "energy_above_hull_meV_per_atom": 12, "magnetic_order": "ferromagnetic"}, "notes_on_the_results": {"notes": ["The remaining notes are on the crystal's structure and ground state.", "Its Eu has a moment of about 6 μB, which marks it as trivalent, or nearly so. The real trivalent ion has no moment in its ground state, since its orbital moment, which is left out here, cancels its spin. r²SCAN also puts its one empty majority-spin 4f level at or just above the Fermi level, which closes any real gap or makes it far too narrow."]}, "run_times": {"this_property": ["Our DFT code, r²SCAN single point with Bader charges (10 atoms, 784 k-points, spin-polarised): 6.3 min on 16 vCPUs (Intel Xeon)."]}}